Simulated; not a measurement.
{"formula": "HfCoBi", "space_group": "F-43m", "property": "large polarons", "method": {"name": "r²SCAN, by Fröhlich's model and Feynman's solution of it, from the band masses, the Born charges and the vibrations at Γ", "program": "dft", "known_error": "In our tests on six simple semiconductors and halides, the electrons' coupling lay within 20% of the value that follows from measurements in five (listed by Devreese, arXiv:cond-mat/0004497) and was half of it in CuCl (whose measured phonon we took from memory), and holes, edges of d or f bands and compounds of Pb, Bi or Po weren't tested."}, "notes": ["Spin–orbit coupling is left out. Where an edge is made of the levels of Hf or Bi, other than s levels, it can change that carrier's mass severalfold, and the other values change with the mass.", "Masses are in electron masses, at the polar phonons' energy from each band edge, and α is the Fröhlich coupling. The model leaves out short-range forces, which can trap a carrier whatever its α."], "caution": "Some of these results are doubtful; see the notes after them.", "values": {"electron_frohlich_coupling": 0.438, "electron_polaron_binding_meV": 14, "electron_polaron_mass_m_e": 1.5, "hole_frohlich_coupling": 0.285, "hole_polaron_binding_meV": 9.3, "hole_polaron_mass_m_e": 0.67, "mean_longitudinal_polar_phonon_meV": 33}, "structure": {"cell": {"a": 6.151}, "sites": [["Hf", "4a", 0, 0, 0], ["Co", "4c", 0.25, 0.25, 0.25], ["Bi", "4b", 0.5, 0.5, 0.5]], "relaxed_in": "r²SCAN", "starting_structure": "a calculated one, made by putting other elements into a structure from the Materials Project or the Crystallography Open Database and relaxing it with the learned potential PET-OMat"}, "ground_state": {"method": "r²SCAN", "program": "dft", "energy_above_hull_meV_per_atom": 0, "magnetic_order": "none"}, "notes_on_the_results": {"notes": ["ε∞ is 18.21 and ε₀ is 26.6, and 1/ε∞ − 1/ε₀, as a mean over directions, is 0.0173. The longitudinal polar modes that screen most lie at about 33 meV.", "Electrons, at X: the conductivity mass is 1.4, and α uses ⟨√m⟩² = 1.5. Summed over the polar modes, α is 0.44, and with a mean phonon of 33 meV the length √(ħ/2mω) is 8.7 Å. The polaron is bound by 14.3 meV, and its mass is 1.5. With the band's anisotropy, the coupling is taken to add to the polaron's mass as α = 0.50 would in a round band. By direction and band, the masses run from about 0.97 to 4.9 or more, so one mass stands for them only roughly.", "Holes, at Γ: the conductivity mass is 0.63, and α uses ⟨√m⟩² = 0.65, over 3 bands. Summed over the polar modes, α is 0.29, and with a mean phonon of 33 meV the length √(ħ/2mω) is 13.4 Å. The polaron is bound by 9.3 meV, and its mass is 0.67. With the band's anisotropy, the coupling is taken to add to the polaron's mass as α = 0.31 would in a round band. By direction and band, the masses run from about 0.16 to 2.8 or more, so one mass stands for them only roughly. Another valley at L, 0.09 eV further from the gap, is left out.", "With so narrow a calculated gap, ε∞ and a light band's mass can be far off, and the polarons' values with them.", "The remaining notes are on the crystal's structure and ground state.", "Spin–orbit coupling narrows the gap in r²SCAN little, if at all. In our tests on such compounds of Pb, Bi or Po, that gap was typically 20 to 30% narrower than HSE06's, which may itself be too wide."]}, "run_times": {"this_property": ["r²SCAN DFPT Γ-point phonons, permittivity and Born charges with their ground state (3 atoms, 6×6×6 k-mesh, further k-points of its own for the field's response): 16 s on 4 vCPUs (AMD EPYC).", "r²SCAN single point with band energies, 5 runs (3 atoms, 6×6×6 k-mesh): from 3 s to 5 s (both of those: bands at 3 k-points) on 4 vCPUs (AMD EPYC), summing to 20 s.", "Together these used 2.4 vCPU-minutes."]}}